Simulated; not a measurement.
{"formula": "Y2(CN2)3", "space_group": "C2/m", "property": "point defect", "of": {"defect": "interstitial H"}, "method": {"name": "r²SCAN supercell at one k-point, searched from several starting structures in PBEsol, corrected for its size, and set against HSE06's band edges", "program": "VASP 6.6.1, with our DFT code for the band edges and the permittivity, and pydefect 0.10.1 for the correction", "known_error": "Hydrogen's levels were 0.07 eV from measured ones on average in eight semiconductors, though in wide gaps it came out deep where a shallow state is also seen; formation energies were 0.5 eV off for Schottky and Frenkel pairs, nearly all in halides, and a like calculation of neutral oxygen vacancies was 0.8 eV off."}, "notes": ["Charges from +1 to −1 were calculated, in a supercell of 66 atoms whose images lie 10.1 Å apart. There, at one mean-value k-point, away from Γ, VASP relaxed ten defect structures with PBEsol, and then, with r²SCAN, the best at each charge that the defect held. A relaxation stops, often at its first step in the second functional, once it is predicted to gain under 4 meV more in the first or 8 meV in the second, and that gain is counted. One that runs out of steps may have up to 50 meV left. The size correction (after Kumagai and Oba) uses a static permittivity of 7.9 to 15.9 by axis.", "Only its likeliest places were calculated, so a lower one may have been missed. Only the nearest neighbours are listed, so longer bonds may be left out. HSE06 often makes so wide a gap too narrow, by a few tenths of an eV or, in the widest, by over 2 eV, so levels may lie further from one edge or both than is given, and one just inside the true gap may be missed. The edges' error also passes into the formation energies of charged states, and of those with a shallow or localised carrier.", "The remaining notes are on the crystal's structure and ground state.", "The gap in r²SCAN is typically 20 to 30% too narrow, by our tests."], "values": {"host_band_gap_eV": 3.57, "stable_charges": [1, -1], "transition_levels": [{"charges": "+1/-1", "above_valence_band_eV": 2.31, "below_conduction_band_eV": 1.26}], "formation_energy_with_fermi_level_at_valence_band_top_eV": {"+1": -0.66, "-1": 3.96}, "formation_energy_with_fermi_level_in_mid_gap_eV": 1.12, "growth_for_these_energies": {"favours_the_defect": "most", "chemical_potentials_from_elements_at_0_K_eV": {"H": -0.71}, "in_equilibrium_with": ["H₂ gas at 1000 K and 1 bar"]}}, "structure": {"cell": {"a": 14.299, "b": 3.779, "c": 5.22, "beta": 95.95}, "sites": [["Y", "4i", 0.1342, 0, 0.5704], ["C", "2a", 0, 0, 0], ["C", "4i", 0.3284, 0, 0.9057], ["N", "4i", 0.0118, 0, 0.2354], ["N", "4i", 0.31, 0, 0.6682], ["N", "4i", 0.3434, 0, 0.1377]], "relaxed_in": "r²SCAN", "starting_structure": "a calculated one from the Materials Cloud three-dimensional crystals database, as copied in the data set Massive Atomic Diversity"}, "ground_state": {"method": "r²SCAN", "program": "our DFT code", "energy_above_hull_meV_per_atom": 0, "magnetic_order": "none"}, "notes_on_the_results": {"notes": ["Aligned by the mean electrostatic potential, HSE06's valence-band top lies 0.47 eV below r²SCAN's, and its conduction-band bottom 0.31 eV above r²SCAN's, whose gap is 2.79 eV with the supercell's settings. Unless it is said below, a deep level stays put while those edges move, so its depth changes by that edge's shift.", "The level (+1/−1) takes more than one electron at once (negative U), and there the charge 0 lies 0.25 eV higher with its electron self-trapped (and its self-interaction taken out).", "At a charge of +1, it has 1 N at 1.06 Å. At a charge of −1, it has 2 Y at 2.28 Å and 6 N at 2.56 to 2.67 Å.", "The following capture's numbers are only for information, and aren't settled, since one of its two states is never stable. At a charge of 0 the defect can capture a hole from the valence-band top, which frees 2.56 eV. The atoms then move, by 3.0 amu^½ Å in mass-weighted distance, and give 1.80 eV to phonons, so the emission peaks at 0.76 eV. Of that relaxation, 0.31 eV is the correction for the cell's size, mostly for the ions' polarisation beyond it. The motion and its forces are only those within the cell. By the forces that set off that motion, the phonons' mean energy is 91 meV, and so the Huang–Rhys factor is 20. That makes the band 0.96 eV wide at half its height in the cold, and 0.98 eV at 300 K. The two states' parabolas cross 0.08 eV up, which is the classical barrier to capture without light. Any error in HSE06's gap passes into these energies. This capture is at the level (+1/0), 2.56 eV above the valence-band top and 1.01 eV below the conduction-band bottom. That isn't among the levels above, since the state at a charge of 0 misses being stable by 0.25 eV where it comes nearest. In that state the electron traps itself. 38% of its orbital is on one C, with 36% in all on two N nearby. The C's 2 bonds to N, of 1.19 to 1.27 Å, lengthen by 0.06 Å. The angle between those two bonds closes from 179° to 140°.", "With the Fermi level at the valence-band top, the formation energy is 1.90 eV at a charge of 0. By these runs that charge is never stable.", "H₂ is taken as no richer than at 1000 K and 1 bar, and all else is at 0 K. With the Fermi level less than 0.66 eV above the valence-band top its energy is below zero, so it would form until it had pushed the Fermi level back."]}, "run_times": {"this_property": ["Our DFT code, r²SCAN single point (11 atoms, 72 k-points): 6 s on 4 vCPUs (Intel Xeon).", "Our DFT code, HSE06 single point with band energies (11 atoms, 72 k-points, bands at 3 k-points): 37 s on 16 vCPUs (AMD EPYC).", "Our DFT code, r²SCAN single point with band energies (11 atoms, 162 k-points, bands at 4 k-points): 8 s on 4 vCPUs (AMD EPYC).", "Our DFT code, r²SCAN DFPT Γ-point phonons, permittivity and Born charges with their ground state (11 atoms, 135 k-points, further k-points of its own for the field's response): 19 s on 16 vCPUs (AMD EPYC).", "pydefect, finite-size charge corrections, 14 runs: 2 to 4 s each on 4 vCPUs, summing to 30 s.", "Its runs, timed or not, include those on the perfect crystal, and any on an element, but not those behind its hull of competing phases."]}}